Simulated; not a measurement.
{"formula": "BiIrS", "space_group": "P2_13", "property": "point defect", "of": {"defect": "Br on S's site"}, "method": {"name": "DD-RSH-CAM supercell at one k-point, with the atoms held where r²SCAN left them after a search in PBEsol, and corrected for its size", "program": "VASP 6.6.1, with our DFT code for the band gap and the permittivities, and pydefect 0.10.1 for the correction", "known_error": "Seventeen donors' levels were 0.19 eV from measured ones on average, but the six deeper than 0.1 eV were 0.4 off and the worst 1.7."}, "notes": ["Charges from +1 to −1 were calculated, in a supercell of 48 atoms whose images lie 10.7 Å apart. There, at one mean-value k-point, away from Γ, VASP relaxed eight defect structures with PBEsol, and then, with r²SCAN, the best at each charge that the defect held. A relaxation stops, often at its first step in the second functional, once it is predicted to gain under 4 meV more in the first or 8 meV in the second, and that gain is counted. One that runs out of steps may have up to 50 meV left. The size correction (after Kumagai and Oba) uses a static permittivity of 26.", "Only the nearest neighbours are listed, so longer bonds may be left out.", "A shallow level's depth isn't the hybrid's own, since the model takes its mass and permittivity from the study in r²SCAN.", "The remaining notes are on the crystal's structure and ground state.", "Without spin–orbit coupling, the gap in r²SCAN of a compound of Pb, Bi or Po can be far wider than the real one, as it is in PbTe and Bi₂Te₃.", "With spin–orbit coupling a gap in r²SCAN is usually too narrow, so it needn't be nearer the real one than the gap without."], "caution": "Some of these results are doubtful; see the notes after them.", "structure": {"cell": {"a": 6.185}, "sites": [["Bi", "4a", 0.3711, 0.3711, 0.3711], ["Ir", "4a", 0.0217, 0.0217, 0.0217], ["S", "4a", 0.6175, 0.6175, 0.6175]], "relaxed_in": "r²SCAN", "starting_structure": "a calculated one from the Materials Project"}, "values": {"host_band_gap_eV": 1.2, "stable_charges": [1, 0], "further_charges_may_be_stable": true, "transition_levels": [{"charges": "+1/0", "above_valence_band_eV": 1.19, "below_conduction_band_eV": 0.01, "kind": "shallow donor"}]}, "ground_state": {"method": "r²SCAN", "program": "our DFT code", "energy_above_hull_meV_per_atom": 0, "magnetic_order": "none"}, "notes_on_the_results": {"notes": ["VASP then ran DD-RSH-CAM on two of the defect's structures and on the perfect cell, with the atoms held. Those are the states that were stable in r²SCAN or might become so, and the hybrid hasn't tested any other charge. The valence-band top is the perfect cell's highest level, moved by r²SCAN's step from its k-point to the true top, and the gap of 1.2 eV is DD-RSH-CAM's by our DFT code. These values leave out spin–orbit coupling, which narrows the ground state's gap by 0.18 eV. DD-RSH-CAM's share of exact exchange falls from 100% at short range to 5% at long range, which is the inverse of the crystal's electronic permittivity, and is half way between at 0.3 Å. Where a band edge is made of d levels whose shell isn't full, DD-RSH-CAM's gap can be far too wide: by 1 to 3 eV in the monoxides from MnO to NiO (Liu et al., 2020, J. Phys.: Condens. Matter 32, 015502). In our tests it is 0.7 eV too wide in TiO₂, whose shell is empty, and in LiCoO₂, whose cobalt has no moment, it is 6.5 eV where HSE06 gives 4.2.", "As the Fermi level rises through the gap, the defect's charge goes from +1 to 0. (+1/0) is shallow: no deeper state of its electron was found, and a hydrogen-like model with a calculated band mass of 0.54 free-electron masses binds it by roughly 0.011 eV. No negative state was found to be stable in the gap.", "Counting from the valence-band top, the study from r²SCAN's energies, in HSE06's gap of 1.4 eV, has (+1/0) shallow, about 0.011 eV from the conduction-band bottom by a hydrogen-like model.", "At a charge of +1, it has 3 Ir at 2.56 to 2.60 Å and 1 Bi at 2.85 Å, where S had 3 Ir at 2.46 Å and 1 Bi at 2.64 Å.", "In DD-RSH-CAM some of the charge is in a band at a charge of 0, so that state is left out.", "This method can miss carriers that trap themselves on low-spin Co in its oxides, so it may miss one on Ir here, and a shallow level may in truth be deep. At a charge of −1 the extra electrons spread widely from each of the search's usual starting structures that settled in PBEsol, whose conduction band lies too low. So four distorted starting structures were relaxed again at a k-point where that band lies 0.07 eV higher. None gave a settled structure with those electrons localised in the gap. A DX centre isn't ruled out.", "These further numbers aren't settled. A state at a charge of 0 isn't counted, since some of the charge is in a band. If it is counted, then by DD-RSH-CAM's own states, at +1 and 0, (+1/0) lies 0.07 eV below the conduction-band bottom. The energy of so spread an electron depends on the cell. At its one k-point, the perfect crystal's lowest empty level lies 0.22 eV above the conduction-band bottom, and the electron gains up to 0.10 eV by exchange with itself."]}, "run_times": {"this_property": ["Our DFT code, r²SCAN DFPT permittivity and Born charges with their ground state (12 atoms, 5×5×5 k-mesh, further k-points of its own for the field's response): 15 s on 16 vCPUs (AMD EPYC).", "Our DFT code, RPA@r²SCAN dielectric matrix at one q-point with its ground state (12 atoms, 4 k-points, 987 empty bands, 150 eV screening cutoff): 18 s on 16 vCPUs (AMD EPYC).", "Our DFT code, DD-RSH-CAM single point (12 atoms, 54 k-points): 34 s on 16 vCPUs (AMD EPYC).", "Our DFT code, DD-RSH-CAM's screened stand-in single point with band energies (12 atoms, 54 k-points, bands at 4 k-points): 88 s on 16 vCPUs (AMD EPYC).", "Our DFT code, r²SCAN single point (12 atoms, 54 k-points): 10 s on 4 vCPUs (AMD EPYC).", "Our DFT code, HSE06 single point with band energies (12 atoms, 54 k-points, bands at 4 k-points): 89 s on 16 vCPUs (AMD EPYC).", "Our DFT code, r²SCAN single point with band energies (12 atoms, 5×5×5 k-mesh, bands at 4 k-points): 10 s on 4 vCPUs (AMD EPYC).", "Our DFT code, r²SCAN DFPT Γ-point phonons, permittivity and Born charges with their ground state (12 atoms, 5×5×5 k-mesh, further k-points of its own for the field's response): 46 s on 16 vCPUs (AMD EPYC).", "pydefect, finite-size charge corrections, 8 runs: 2 to 3 s each on 4 vCPUs, summing to 17 s.", "Its runs, timed or not, include those on the perfect crystal, and the semilocal search for the defect's structures."]}}